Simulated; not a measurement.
{"formula": "La9In2Al", "space_group": "P4/mmm", "property": "plasma frequency and Fermi velocity", "method": {"name": "r²SCAN", "program": "The DFT code and BoltzTraP2 26.3.1", "known_error": "In our tests on 28 metals, its plasma frequencies missed the measured ones by 13% in the median and were mostly too high, most of all in the magnets Fe and FeSn, at 1.7 and 2.6 times the measured."}, "notes": ["BoltzTraP2 interpolated the bands from 945 irreducible k-points. The sums over the Fermi surface are at 300 K, without spin–orbit coupling. The plasma frequency is Drude's, unscreened. All electrons are taken to have one mean free path λ, which isn't calculated. Correlations that make electrons heavier are left out.", "These are the figures of the magnetic order that is given, and can change much with that order."], "caution": "The crystal's structure or ground state is in some doubt; see the notes after the results.", "values": {"plasma_frequency_eV": 3.34, "rms_fermi_velocity_1e5_m_per_s": 3.24, "resistivity_times_mean_free_path_1e-16_ohm_m2": 15.9, "lowest_plasma_frequency_eV": 3.29, "highest_plasma_frequency_eV": 3.36, "resistivity_times_mean_free_path_along_best_axis_1e-16_ohm_m2": 15.6, "resistivity_times_mean_free_path_along_worst_axis_1e-16_ohm_m2": 16.4, "spin_polarisation_of_current_percent": -1}, "structure": {"cell": {"a": 5.046, "c": 15.173}, "sites": [["La", "1a", 0, 0, 0], ["La", "2e", 0, 0.5, 0.5], ["La", "2g", 0, 0, 0.3302], ["La", "4i", 0, 0.5, 0.1619], ["In", "2h", 0.5, 0.5, 0.3321], ["Al", "1c", 0.5, 0.5, 0]], "relaxed_in": "r²SCAN", "starting_structure": "a calculated one from the Alexandria database"}, "ground_state": {"method": "r²SCAN", "program": "dft", "energy_above_hull_meV_per_atom": 17, "magnetic_order": "ferromagnetic", "kind_of_order_is_decided_in_this_method": false}, "notes_on_the_results": {"notes": ["The plasma frequency is 3.36 eV in the ab plane and 3.29 along c, with a root mean square of 3.34.", "The resistivity times λ is 15.6 × 10⁻¹⁶ Ω m² in the ab plane and 16.4 along c, with a harmonic mean of 15.9.", "The mean plasma frequency is 2.35 eV for the majority spin and 2.37 eV for the minority spin, which add in squares. In these sums the two spins have 0.76 and 0.55 states per eV and atom, with root-mean-square velocities of 2.98 and 3.56 × 10⁵ m/s. With one relaxation time, the current's spin polarisation is 1%, in favour of the minority spin.", "The remaining notes are on the crystal's structure and ground state.", "The magnetic order is undecided, since the lowest states are too close to rank with confidence. DFT often gives a metal weak moments that the real one lacks, so this one's may not be real."]}, "run_times": {"this_property": ["r²SCAN single point with band energies, 10 runs (12 atoms, 256 k-points, spin-polarised): from 41 s (bands at 30 k-points) to 1.8 min (bands at 472 k-points) on 16 vCPUs (AMD EPYC), summing to 13 min.", "BoltzTraP2, band interpolation and Boltzmann transport, 5 runs (12 atoms): from 3 s (24 bands, 60 irreducible k-points) to 14 s (25 bands, 945 irreducible k-points) on 4 vCPUs (AMD EPYC), summing to 30 s.", "Together these used 3.4 vCPU-hours."]}}